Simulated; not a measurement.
{"formula": "CsAu", "space_group": "Pm-3m", "property": "relaxed structure and ground state", "method": {"name": "PBE0", "program": "dft", "in_general": "The crystal is relaxed with density functional theory in a plane-wave PAW code, using PBE0, a hybrid functional with a quarter of exact exchange, with spin. DFT starts from a learned potential's guess (PET-MAD or PET-OMat) where that lies near the starting structure, and from the starting structure too where the guess goes far. A few collinear magnetic orders are tried wherever a moment survives, and the relaxation keeps the starting symmetry unless such an order lowers it. All this is at 0 K, for perfectly ordered crystals, without zero-point energy, spin–orbit coupling, a Hubbard U or long-range dispersion forces. Here r²SCAN relaxes each crystal first and searches its magnetic orders. PBE0 then relaxes it again on a coarser k-mesh, and its energy is corrected to the usual mesh by the change that r²SCAN shows between the two. In HSE06, where we tested it, that leaves an error of about 2 meV per atom in an insulator, and up to 20 in a metal. Where both functionals give a crystal no moments and a gap of over 0.15 eV, and r²SCAN shows that the coarser mesh displaces its structure, that is corrected in the same way."}, "structure": {"cell": {"a": 4.373}, "sites": [["Cs", "1a", 0, 0, 0], ["Au", "1b", 0.5, 0.5, 0.5]], "relaxed_in": "PBE0", "starting_structure": "a measured one from the Crystallography Open Database", "before_relaxation": {"space_group": "Pm-3m", "cell": {"a": 4.258}, "sites": [["Cs", "1a", 0, 0, 0], ["Au", "1b", 0.5, 0.5, 0.5]]}}, "values": {"volume_Å3_per_atom": 41.8, "density_g_per_cm3": 6.55, "formation_energy_eV_per_atom": -0.283, "band_gap_eV": 1.84, "least_direct_gap_eV": 2.59, "magnetic_order": "none"}, "measured": ["Measured at 293 K: a = 4.258 Å (Zachwieja, Zeitschrift für anorganische und allgemeine Chemie 619, 1095, 1993; COD 1517937). The relaxed volume is 8.3% larger."], "notes_on_the_results": {"notes": ["Relaxed CsAu: space group Pm-3m, 2 atoms in the primitive cell, 41.80 Å³ per atom, 6.55 g/cm³", "Neighbours: Cs has 8 Au at 3.79 Å and 6 Cs at 4.37 Å. Au has 8 Cs at 3.79 Å [cube].", "Formation energy: −0.283 eV per atom, from bcc Cs (space group Im-3m) and fcc Au (space group Fm-3m).", "Magnetism: no moments.", "r²SCAN had relaxed the crystal to 39.05 Å³ per atom.", "Band gap (PBE0): 1.84 eV, indirect, from R to X. The least direct gap is 2.59 eV, at R. On this structure r²SCAN's gap is 1.41 eV, and its least direct gap is 2.06 eV."]}, "run_times": {"this_calculation": ["r²SCAN single point, 3 runs (2 atoms): from 1 s (500 k-points) to 2 s (108 k-points, spin-polarised) on 4 vCPUs (AMD EPYC), summing to 4 s.", "r²SCAN relaxation, 2 runs (2 atoms, 4 steps): 8 s (108 k-points) and 9 s (500 k-points) on 4 vCPUs (Intel Xeon).", "PBE0 relaxation (2 atoms, 54 k-points, 5 steps): 12 s on 16 vCPUs (AMD EPYC).", "r²SCAN single point with band energies, 3 runs (2 atoms, 108 k-points): from 1 s (bands at 12 k-points) to 2 s (bands at 50 k-points) on 4 vCPUs (AMD EPYC), summing to 4 s.", "PBE0 single point (2 atoms, 256 k-points): 5 s on 16 vCPUs (AMD EPYC).", "Together these used 6.2 vCPU-minutes."]}}